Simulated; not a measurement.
{"property": "binding energies and charge levels of a defect pair", "host": "crystalline InGaZnO₄, with Ga and Zn ordered in rows", "formula": "InGaZnO4", "space_group": "P2/m", "defect": "Li on a site of Zn next to W on a site of In", "symbol": "Li_Zn–W_In", "method": "The defects' values and the gaps are calculated by DFT, and not measured. The main ones are the hybrid HSE06's, with PBE0's and r²SCAN's beside them where those were obtained. The program is the DFT code, a plane-wave PAW code, at 420 eV, with one mean-value k-point in each supercell. In every functional the cell is held at r²SCAN's lattice, and the host's sites and the distances between them are r²SCAN's. At each charge r²SCAN relaxed many starts in the small cell (sites, bonds made or broken, spins and random moves), and the best of those in the main cell. HSE06 then relaxed the best few at the charges that might be stable, with further starts where a carrier might settle on one atom. PBE0, whose gap is wider, relaxed HSE06's lowest states again. Charged cells have Kumagai and Oba's correction (Phys. Rev. B 89, 195205), by our own code, with the static permittivity. Band edges are the perfect crystal's in the same functional, a hybrid's from a coarse mesh plus r²SCAN's change to a fine one, and they aren't shifted to the measured gap. As a check of the size, r²SCAN's lowest structures were relaxed again in the large cell. There is no spin–orbit coupling, dispersion term or vibrational energy. Each run's spin is collinear and fixed. Open shells with no net spin were tried only on dangling bonds in a covalent crystal, or where some moments had turned over by themselves. Holes on separate anions were mostly tried only with parallel spins, so their net spin is undecided.", "known_error": "Against 60 measured levels of pairs, most of them in Si and none a deep one in an oxide, this method's HSE06 missed by 0.09 eV on average and by at most 0.42, so close levels or spins may be in the wrong order, and 14 of the 60 came out metastable or at or beyond a band's edge. Against 18 measured binding energies HSE06 missed by 0.21 eV on average and by at most 0.74, nearly always binding too strongly. Other functionals' values weren't checked against measurements. Levels in wide-gap oxides and nitrides are probably less sure, since they move with the share of exact exchange. The large cell moved about 95% of r²SCAN's levels and bindings by 0.09 eV or less, though it tends to move a layered host's further. Searching 61 defects again, with three times the random moves, found a lower state in HSE06 for 5 of them, by 0.2 to 0.5 eV, and at 7 of 183 stable charges.", "definitions": "The two parts are nearest neighbours of their kinds of site, and an interstitial lies beside its partner or on an atom beside it. A binding energy is the separate parts' energy less the pair's, so it's positive where they attract. At a fixed charge the parts share it in the cheapest way that their counted states allow, which may leave a hole (h⁺) or an electron (e⁻) to the crystal. At a given Fermi level each has its own stable charge, and electrons come and go at that level. A neutral defect is the lowest of its neutral state and its charged ones with their carriers given to the crystal, at the band's edge or self-trapped. Each charge has the lowest sites, shape and spin that were found for it, so a level may join states on unlike sites. Levels are thermodynamic. Stable charges, structures and unlabelled values are HSE06's. A level at or just beyond an edge is of a localised state, and may lie inside the real gap, above all where HSE06's is too narrow. Another functional's values are for the same charges, from its own valence band, and may lie outside its own gap. They're left out where no such state was obtained in it, or its lowest isn't counted. A state isn't counted if a carrier has over 30% of its weight spread on the far half of the atoms, so shallow, hydrogen-like levels are missing, and such a donor or acceptor shows as charged across the gap. Nor is one in which the host breaks down at an extreme charge, by joining its anions with more holes than the parts bring or by further atoms leaving their sites, though most that have a milder charge's shape do count, as do most pairs with v_O at +2. Such states weren't searched in full. A state's energy is its cell's less the perfect cell's, with its electrons exchanged at the valence band's top and no reservoir for its atoms. Its nearest atoms are in Å from its middle. An atom's moment is the spin in its share of the cell, which can be a neighbour's dangling bond's. A small v is a vacancy.", "notes_with_values_in_HSE06_unless_they_name_another_method": ["Some of these results are doubtful; see the notes after them."], "band_gap_eV": {"HSE06": 2.98, "PBE0": 3.68, "r2SCAN": 1.78}, "binding_energies": {"at_fixed_charge": [{"reaction": "Li_Zn(-1) + W_In(+3) → Li_Zn–W_In(+2)", "binding_eV": {"HSE06": 1.04, "PBE0": 1.04, "r2SCAN": 1.03, "r2SCAN_in_the_large_cell": 1.05}}, {"reaction": "Li_Zn(-1) + W_In(+2) → Li_Zn–W_In(+1)", "binding_eV": {"HSE06": 0.75, "PBE0": 0.75, "r2SCAN": 0.73, "r2SCAN_in_the_large_cell": 0.74}}, {"reaction": "Li_Zn(-1) + W_In(+1) → Li_Zn–W_In(0)", "binding_eV": {"HSE06": 0.37, "PBE0": 0.37, "r2SCAN": 0.38}}], "by_fermi_level_in_HSE06": [{"fermi_level": "the valence band's top", "reaction": "Li_Zn(+1) + W_In(+3) + 2 e⁻ → Li_Zn–W_In(+2)", "binding_eV": {"HSE06": 0.26}}, {"fermi_level": "mid-gap", "reaction": "Li_Zn(-1) + W_In(+3) → Li_Zn–W_In(+2)", "binding_eV": {"HSE06": 1.04}}, {"fermi_level": "the conduction band's bottom", "reaction": "Li_Zn(-1) + W_In(+1) → Li_Zn–W_In(0)", "binding_eV": {"HSE06": 0.37}}], "between_neutral_defects_in_HSE06": {"binding_eV": {"HSE06": 2.76}, "with_their_carriers_in_the_crystal": ["W_In(+1)"]}}, "stable_charges_in_HSE06": [2, 1, 0], "charge_transition_levels": [{"transition": "(+2/+1)", "above_valence_band_eV": {"HSE06": 2.33, "PBE0": 2.71, "r2SCAN": 1.51, "r2SCAN_in_the_large_cell": 1.46}, "below_conduction_band_in_HSE06_eV": 0.65}, {"transition": "(+1/0)", "above_valence_band_eV": {"HSE06": 2.97, "PBE0": 3.35, "r2SCAN": 2.14}, "below_conduction_band_in_HSE06_eV": 0.01}], "parts_alone": {"Li_Zn": {"stable_charges_in_HSE06": [1, 0, -1], "charge_transition_levels": [{"transition": "(+1/0)", "above_valence_band_eV": {"HSE06": 0.19, "PBE0": 0.57}, "below_conduction_band_in_HSE06_eV": 2.79}, {"transition": "(0/-1)", "above_valence_band_eV": {"HSE06": 0.6, "PBE0": 0.98, "r2SCAN": 0.1}, "below_conduction_band_in_HSE06_eV": 2.39}]}, "W_In": {"stable_charges_in_HSE06": [3, 2, 1], "charge_transition_levels": [{"transition": "(+3/+2)", "above_valence_band_eV": {"HSE06": 2.03, "PBE0": 2.41, "r2SCAN": 1.22, "r2SCAN_in_the_large_cell": 1.14}, "below_conduction_band_in_HSE06_eV": 0.95}, {"transition": "(+2/+1)", "above_valence_band_eV": {"HSE06": 2.59, "PBE0": 2.97, "r2SCAN": 1.79, "r2SCAN_in_the_large_cell": 1.79}, "below_conduction_band_in_HSE06_eV": 0.39}]}}, "states": [{"method": "HSE06", "charge": 3, "stable_for_fermi_levels_eV": null, "net_spin_μB": 1, "structure": "One Li lies on a 5-fold site of Zn, with 5 O at 1.92 to 2.22 Å. One W lies on a 6-fold site of In, with 6 O at 1.84 to 2.10 Å. Those two atoms are 3.53 Å apart. Its largest moments, in μB, are 0.27 on O, 0.22 on O, 0.10 on O and 0.10 on Zn.", "energy_eV": {"HSE06": -1674.986}, "of_which_Kumagai_Oba_correction_eV": 0.946}, {"method": "HSE06", "charge": 2, "stable_for_fermi_levels_eV": [0.0, 2.33], "net_spin_μB": 0, "structure": "One W lies on a 6-fold site of In, with 6 O at 1.81 to 2.07 Å. One Li lies on a 5-fold site of Zn, with 5 O at 1.95 to 2.24 Å. Those two atoms are 3.70 Å apart. Of the host's other atoms, these have drawn together: In–O from 3.38 to 2.26 Å. Of the host's other atoms, these have drawn apart: O–In from 2.23 to 2.98 Å.", "energy_eV": {"HSE06": -1675.503}, "of_which_Kumagai_Oba_correction_eV": 0.337, "nearest_atoms": ["W 0.83 0.49 1.58", "Li -0.83 -0.49 -1.58", "O -0.47 -0.33 0.63", "O -0.34 1.34 2.74", "O 1.03 -1.08 2.67", "O 0.92 2.13 0.52", "O -0.88 -2.43 -1.80", "O -2.55 0.37 -1.19", "O 0.89 0.50 -1.76", "O 2.35 -0.33 0.53", "O 2.42 1.35 2.58", "O -0.95 -0.50 -3.71", "Ga -0.86 -2.40 -3.87"], "next_state_found": {"method": "HSE06", "higher_by_eV": {"HSE06": 0.13}, "net_spin_μB": 0, "structure": "One W lies on a 6-fold site of In, with 6 O at 1.84 to 2.02 Å. One Li lies on a 5-fold site of Zn, with 5 O at 1.93 to 2.26 Å. Those two atoms are 3.67 Å apart."}}, {"method": "HSE06", "charge": 1, "stable_for_fermi_levels_eV": [2.33, 2.97], "net_spin_μB": 1, "structure": "One Li lies on a 5-fold site of Zn, with 5 O at 1.93 to 2.23 Å. One W lies on a 6-fold site of In, with 6 O at 1.85 to 2.08 Å. Those two atoms are 3.62 Å apart. Its largest moments, in μB, are 0.75 on W.", "energy_eV": {"HSE06": -1673.172}, "of_which_Kumagai_Oba_correction_eV": 0.081, "nearest_atoms": ["Li 0.00 -0.93 1.55", "W 0.00 0.93 -1.55", "O -0.03 -0.69 -0.66", "O 0.05 0.98 1.83", "O 1.70 -1.86 1.78", "O -1.71 -1.93 1.63", "O 0.03 2.62 -2.59", "O -1.55 1.81 -0.64", "O 1.50 1.82 -0.52", "O 1.56 0.13 -2.58", "O -1.53 0.11 -2.70", "O 0.08 -0.90 3.78", "Ga 0.04 0.98 3.88", "Ga 1.69 -1.86 3.86"], "next_state_found": {"method": "HSE06", "higher_by_eV": {"HSE06": 0.09}, "net_spin_μB": 1, "structure": "One W lies on a 6-fold site of In, with 6 O at 1.84 to 2.08 Å. One Li lies on a 5-fold site of Zn, with 5 O at 1.95 to 2.24 Å. Those two atoms are 3.69 Å apart. Of the host's other atoms, these have drawn together: In–O from 3.38 to 2.32 Å. Its largest moments, in μB, are 0.76 on W."}}, {"method": "HSE06", "charge": 0, "stable_for_fermi_levels_eV": [2.97, 2.98], "net_spin_μB": 2, "structure": "One Li lies on a 5-fold site of Zn, with 5 O at 1.96 to 2.42 Å. One W lies on a 6-fold site of In, with 6 O at 1.98 to 2.13 Å. Those two atoms are 3.51 Å apart. Its largest moments, in μB, are 1.50 on W.", "energy_eV": {"HSE06": -1670.204}, "of_which_Kumagai_Oba_correction_eV": 0, "nearest_atoms": ["Li 0.00 -0.93 1.49", "W 0.00 0.93 -1.49", "O 0.07 0.98 1.92", "O 1.70 -1.86 1.88", "O -0.06 -0.81 -0.56", "O -1.72 -1.94 1.74", "O -1.57 1.80 -0.55", "O 1.58 0.14 -2.48", "O 0.06 2.74 -2.47", "O 1.58 1.87 -0.42", "O -1.59 0.03 -2.60", "O 0.08 -0.90 3.91"], "next_state_found": {"method": "HSE06", "higher_by_eV": {"HSE06": 0.19}, "net_spin_μB": 2, "structure": "One W lies 0.36 Å from a 6-fold site of In, with 7 O at 2.05 to 2.26 Å. One Li lies on a 5-fold site of Zn, with 4 O at 1.95 to 2.04 Å. Those two atoms are 3.70 Å apart. Its largest moments, in μB, are 1.52 on W."}}], "search": {"charges_tried": [-2, -1, 0, 1, 2, 3, 4], "r2SCAN_relaxations_in_the_small_cell": 354, "r2SCAN_relaxations_in_the_main_cell": 31, "HSE06_relaxations": 11}, "host_crystal": {"lattice": "relaxed in r²SCAN", "primitive_cell_Å": ["6.6339 0.0247 0.0277", "-1.6478 2.8541 0.0000", "1.6985 0.9806 8.6079"], "atoms_Å": ["Ga 1.6543 2.8578 0.0470", "In 1.6927 2.8800 5.5759", "Ga 0.0327 1.9216 2.4968", "O 1.6350 2.8467 2.2002", "O 0.0520 1.9327 0.3436", "O 6.6606 1.9428 4.4664", "O 5.0066 0.9878 6.7130", "Zn 1.6929 0.9774 8.5639", "In 5.0097 2.8923 5.5897", "Zn 3.3403 1.9285 2.5878", "O 5.0529 2.9173 2.3209", "O 3.2680 1.8868 0.2505", "O 3.3670 1.9440 4.5695", "O 1.6662 0.9620 6.5822"], "static_permittivity_in_r2SCAN_xx_yy_zz": [9.2, 9.1, 17.2], "supercells": {"small": {"atoms": 84, "nearest_image_Å": 9.9}, "main": {"atoms": 168, "nearest_image_Å": 13.2, "matrix": [[-2, -3, 1], [0, 3, -1], [-1, -3, -1]], "k_point": [0.147, 0.187, -0.292]}, "large": {"atoms": 336, "nearest_image_Å": 17.3}}}, "notes_on_the_results": {"notes_with_values_in_HSE06_unless_they_name_another_method": ["W_In(+3) fits a point charge poorly, so its correction may be off by 0.2 eV, by a rough estimate."]}, "run_times": ["search of many r²SCAN relaxations, four at a time, in the small cell, 11 runs (84 atoms): 658 to 4,199 s each on 16 vCPUs (AMD EPYC, Intel Xeon).", "r²SCAN relaxation, in the main cell, 34 runs: 83 to 344 s each on 8 vCPUs (AMD EPYC, Intel Xeon).", "HSE06 band edges, in the primitive cell (14 atoms): 20 s on 32 vCPUs (AMD EPYC).", "r²SCAN band edges, in the primitive cell, 2 runs (14 atoms): 8 to 75 s each on 32 vCPUs (AMD EPYC).", "HSE06 relaxation, in the main cell, 12 runs: 7 to 21 s each on one H100.", "r²SCAN relaxation, in the large cell: 64 s on 32 vCPUs (AMD EPYC).", "r²SCAN relaxation, in the large cell, 3 runs: 7 to 26 s each on one H100.", "PBE0 relaxation, in the main cell, 4 runs: 7 to 13 s each on one H100.", "PBE0 band edges, in the primitive cell (14 atoms): 19 s on 32 vCPUs (AMD EPYC)."]}